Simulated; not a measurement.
{"formula": "CsAuUS3", "space_group": "Cmcm", "property": "Mössbauer parameters", "of": {"nucleus": "197Au"}, "method": {"name": "r²SCAN+rVV10", "program": "dft", "known_error": "Those of linear gold(I) were 11 to 38% too small, and those of square-planar gold(III) up to 1.9 mm/s off, most of all where the measured one is near zero. These runs use the DFT code's usual PAW data, as the ground state did."}, "notes": ["The hyperfine field rests on the calculated magnetic order, leaves out its orbital and dipolar parts, which can be as large, and isn't given as a value. It has hardly been tested at this nucleus, and may be several times off.", "Spin–orbit coupling is left out, which can move the gradients at and beside Au and U. In our tests it moved some heavy elements' by next to nothing, and Bi's in Bi₂Se₃ by over half.", "The gradients are those of the magnetic state, whose order, uneven filling of the orbitals or slight distortion can give a site a gradient or an asymmetry that the structure's symmetry forbids.", "The remaining notes are on the crystal's structure and ground state.", "A partly filled 5f shell has several states in r²SCAN, and a calculation can end in one that is up to 0.1 eV per atom above the lowest, with another gap and another ranking of the magnetic orders.", "The ground state's moments on uranium are the spins alone, without the orbital moments that spin–orbit coupling brings. The real moments on uranium, and their order, may be quite different, or they may vanish.", "r²SCAN puts the filled 5f levels of uranium too high and the empty ones too low, so the real gap may be much wider than r²SCAN's.", "The ground state's two gaps alone don't show whether spin–orbit coupling has inverted the bands.", "With spin–orbit coupling a gap in r²SCAN+rVV10 is usually too narrow, unless the bands are inverted, so it needn't be nearer the real one than the gap without.", "r²SCAN+rVV10 can choose the wrong magnetic order, or give one to a crystal that really has none."], "caution": "The crystal's structure or ground state is in some doubt; see the notes after the results.", "structure": {"cell": {"a": 4.07, "b": 15.323, "c": 10.399}, "sites": [["Cs", "4c", 0, 0.2594, 0.25], ["Au", "4c", 0, 0.5535, 0.25], ["U", "4a", 0, 0, 0], ["S", "4c", 0, 0.946, 0.25], ["S", "8f", 0, 0.381, 0.5392]], "relaxed_in": "r²SCAN+rVV10", "starting_structure": "a calculated one from the Open Quantum Materials Database"}, "values": {"sites": {"Au": {"isomer_shift_mm_per_s": null, "quadrupole_splitting_mm_per_s": -1.91, "Vzz_1e21_V_per_m2": -17.9, "asymmetry": 0.13, "Vzz_axis": "along c", "contact_hyperfine_field_T": null}}}, "ground_state": {"method": "r²SCAN+rVV10", "program": "dft", "energy_above_hull_meV_per_atom": 0, "magnetic_order": "ferromagnetic", "kind_of_order_is_decided_in_this_method": false}, "notes_on_the_results": {"notes": ["The parameters are for atoms at rest. Velocities are for the γ ray of 77.3 keV. The splitting has the sign of eQVzz, for the ground level's tabulated quadrupole moment Q of +547 mb (Stone, IAEA, INDC(NDS)-0833, 2021).", "At Au the isomer shift comes out as −0.62 mm/s.", "At Au the calculation gives a contact hyperfine field of −0.1 T, counted as positive along the crystal's net spin moment.", "By Löwdin's projections in the DFT code, Au's d orbitals hold 9.63 electrons, and dxy + dx²−y² − (dxz + dyz)/2 − dz² is +0.11, with z along the axis of Vzz. These counts move charge from anions to cations, so they compare only between sites with like neighbours, and to about 0.03 electron. A positive imbalance makes Vzz more positive, but uneven p orbitals, which aren't counted, often outweigh it.", "The isomer shift is against a source in Pt, from the density at the nucleus by a straight line that is fitted to the measured shifts of 12 sites. It misses those by nearly a fifth of their range, so the shift isn't given as a value.", "The remaining notes are on the crystal's structure and ground state.", "The magnetic order is undecided, since the lowest states are too close to rank with confidence.", "The magnetic order is in doubt, since the runs that ranked the orders may have filled the orbitals differently."]}, "run_times": {"this_property": ["r²SCAN+rVV10 single point with electric field gradients (12 atoms, 120 k-points, spin-polarised): 1.9 min on 4 vCPUs (Intel Xeon).", "r²SCAN+rVV10 single point (12 atoms, 120 k-points, spin-polarised): 4.6 min on 16 vCPUs (Intel Xeon).", "Together these used 82 vCPU-minutes."]}}